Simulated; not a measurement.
{"formula": "EuYGe2O7", "space_group": "C2", "property": "orbital make-up of the electronic states", "method": {"name": "r²SCAN, with Löwdin's projections of the states", "program": "our DFT code", "known_error": "In our tests on 61 crystals, our DFT code and VASP agreed within 0.05 eV on a centre and 1 point on a share nine times in ten, but another choice of orbitals often changes a share by 10 to 60% of itself, and typically moves a centre by 0.1 eV, or by 0.3 for an early metal's d and 0.7 for a metal's p."}, "notes": ["Our DFT code projects the states on free atoms' orbitals, made orthogonal by Löwdin's method, and our own script averages over energy, so counts and shares are approximate.", "A shell's centre is the mean energy of the middle 80% of its filled states, over all its element's atoms, and its marks are the means around their 10% and 90% points. Its count includes its share of the bonds, so a formally empty shell has one too.", "What a shell has below the lowest energy that is counted, as in the 2s bands of N, O and F, is left out, so its count can be short.", "Energies are from the valence-band top, and states are counted down to −12 eV, or −17 for Ge 4s. A shell may have gaps between its marks, so its centre is a mean and needn't be a level. Weight in a distant band can pull a mark far out, and the centre too.", "The shares of the highest filled and the lowest empty state are means over any states that are degenerate with them. Those within 0.3 eV can differ, since a flatter band nearby can outweigh that state.", "The rest of the states lies in shells that aren't named, such as most elements' outer s, or in no orbital, as between the atoms. Most metals' empty p shells aren't projected on, so their neighbours' counts and shares take in part of that weight.", "The d shells of Eu and Y are wide enough to take in part of the neighbours' states, so their weight in the filled states can be too high.", "These states are calculated without spin–orbit coupling, which would split Eu 4f.", "The remaining notes are on the crystal's structure and ground state.", "r²SCAN puts Eu's filled 4f levels too high, which narrows the gap of a compound of divalent Eu or closes it, and its volume can be 5% too small. It also binds trivalent Eu too weakly, by about 0.6 eV for each Eu atom beyond its usual error, in our test against measurement.", "Beside the open 4f shell of trivalent Ce, Eu or Yb, the gap in r²SCAN usually opens at the 4f levels, and was 4 to 8 times too narrow in our tests on five oxides.", "r²SCAN can choose the wrong magnetic order, or give one to a crystal that really has none."], "caution": "The crystal's structure or ground state is in some doubt; see the notes after the results.", "structure": {"cell": {"a": 7.083, "b": 9.267, "c": 4.928, "beta": 102.06}, "sites": [["Eu", "2a", 0, 0, 0], ["Y", "2a", 0, 0.6114, 0], ["Ge", "4c", 0.2238, 0.2998, 0.4105], ["O", "2b", 0, 0.2655, 0.5], ["O", "4c", 0.1072, 0.8045, 0.276], ["O", "4c", 0.226, 0.4577, 0.2173], ["O", "4c", 0.2508, 0.6469, 0.7878]], "relaxed_in": "r²SCAN", "starting_structure": "a calculated one from the Alexandria database"}, "values": {"filled_shells": {"Eu 5d": {"electrons_per_atom": 1.1, "centre_eV": -2.64, "lower_mark_eV": -4.8, "upper_mark_eV": -1.1}, "Eu 4f": {"electrons_per_atom": 6.2, "centre_eV": -0.83, "lower_mark_eV": -1.7, "upper_mark_eV": -0.2}, "Y 4d": {"electrons_per_atom": 1.1, "centre_eV": -2.66, "lower_mark_eV": -4.8, "upper_mark_eV": -1.1}, "Ge 4s": {"electrons_per_atom": 0.5, "centre_eV": -6.98, "lower_mark_eV": -8.8, "upper_mark_eV": -5.3}, "Ge 4p": {"electrons_per_atom": 1.0, "centre_eV": -3.91, "lower_mark_eV": -5.2, "upper_mark_eV": -2.5}, "O 2p": {"electrons_per_atom": 5.0, "centre_eV": -2.15, "lower_mark_eV": -4.9, "upper_mark_eV": -0.7}}, "shares_within_0.3_eV_of_the_valence_band_top_percent": {"Eu 4f": 70, "O 2p": 28, "the rest": 2}, "shares_within_0.3_eV_of_the_conduction_band_bottom_percent": {"Eu 4f": 87, "O 2p": 11, "the rest": 1}, "shares_of_the_highest_filled_state_percent": {"Eu 4f": 58, "O 2p": 39, "the rest": 2}, "shares_of_the_lowest_empty_state_percent": {"Eu 4f": 92, "O 2p": 7, "the rest": 1}, "other_spins_edge_below_the_valence_band_top_eV": 0.45, "other_spins_edge_above_the_conduction_band_bottom_eV": 3.69, "top_and_bottom_have_opposite_spins": false}, "ground_state": {"method": "r²SCAN", "program": "our DFT code", "energy_above_hull_meV_per_atom": 28, "magnetic_order": "ferromagnetic", "kind_of_order_is_decided_in_this_method": false}, "notes_on_the_results": {"notes": ["The remaining notes are on the crystal's structure and ground state.", "Its Eu has a moment of about 6 μB, which marks it as trivalent, or nearly so. The real trivalent ion has no moment in its ground state, since its orbital moment, which is left out here, cancels its spin. r²SCAN also puts its one empty majority-spin 4f level at or just above the Fermi level, which closes any real gap or makes it far too narrow.", "The magnetic order is undecided, since the lowest states are too close to rank with confidence.", "The gap depends on the order: in r²SCAN and on the same k-points, another state, with opposed spins and no net moment, has a gap that is 0.06 eV wider."]}, "run_times": {"this_property": ["Our DFT code, r²SCAN single point with density of states (11 atoms, 6×6×6 k-mesh, 1,200-point k-mesh for the density of states, spin-polarised): 2.5 min on 16 vCPUs (Intel Xeon)."]}}